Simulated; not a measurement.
{"formula": "Sc4PtZnGa2", "space_group": "R-3m", "property": "Bader charges", "method": {"name": "r²SCAN, with Bader's analysis of the density", "program": "our DFT code", "known_error": "In our tests on over 100 crystals, our DFT code's and VASP's mean charges of an element differed by 0.01 e in the median, and by about 0.3 e at most, in perchlorates, where our DFT code's match a calculation with all the electrons."}, "notes": ["Sites are numbered by element in the order of the structure's list, and are given only where an element's atoms differ by 0.05 e or more.", "A Bader charge is not an oxidation state: in a salt it's usually smaller, and in an alloy it also counts how the atoms share the space.", "Our own script averages the atoms' charges, and gives any maximum of the density on a bond between two like atoms of a non-metal or metalloid to those atoms.", "Electrons between the atoms, as in an electride, count as an atom's unless the density has a maximum there.", "The values leave out spin–orbit coupling."], "values": {"mean_charges_e": {"Sc": 1.5, "Pt": -2.23, "Zn": -1.07, "Ga": -1.36}, "charges_of_unlike_sites_e": {"Sc1": 1.46, "Sc2": 1.55}, "mean_basin_volumes_Å3": {"Sc": 11.5, "Pt": 29.4, "Zn": 22.3, "Ga": 24.6}}, "structure": {"cell": {"a": 4.705, "c": 23.015}, "sites": [["Sc", "6c", 0, 0, 0.1223], ["Sc", "6c", 0, 0, 0.3729], ["Pt", "3a", 0, 0, 0], ["Zn", "3b", 0, 0, 0.5], ["Ga", "6c", 0, 0, 0.2461]], "relaxed_in": "r²SCAN", "starting_structure": "a calculated one from the Alexandria database"}, "ground_state": {"method": "r²SCAN", "program": "our DFT code", "energy_above_hull_meV_per_atom": 28, "magnetic_order": "none"}, "run_times": {"this_property": ["Our DFT code, r²SCAN single point with Bader charges (8 atoms, 784 k-points): 27 s on 4 vCPUs (AMD EPYC)."]}}